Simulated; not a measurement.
{"material": "amorphous SiO₂/largely crystalline HfO₂ with an oxide layer of 50% Ce and 50% Nb", "family": "dipole layers between amorphous silica and largely crystalline hafnia", "design": {"dopant": "Nb", "codopant": "Ce", "share": 50}, "added_cations_1e14_per_cm2": {"Ce": 3.63, "Nb": 3.63}, "method": "Learned potentials made this structure. NEP89 quenched the two films, and PET-MAD relaxed them, and then, with every mass set to 25 u, melted the middle of the stack at 5000 K, held it at 3200 K for 4.5 ps, cooled it to 1400 K in 9 ps and then to 100 K, and relaxed it. r²SCAN at 500 eV (PAW, Γ point, dipole correction) then relaxed it for up to 12 steps, towards 0.12 eV/Å. Atoms tagged 0 stayed where the potentials put them, and those tagged 2 moved as one body. The undoped stacks' and crystalline oxides' values were calculated beforehand in the DFT code, with the same PAW files. A threshold shift is the vacuum step of a blank, which is the same stack with a layer of HfO₂, less this stack's.", "check_against_measurements": "This method missed its check: for six elements, differences between mean shifts were 0.32 V off, where 0.25 was allowed and predicting no change gives 0.44. That supports a large change's direction, and not its size. The other quantities are unchecked. No measured shift was compared for Ce. No measured shift was compared for Nb.", "limits": "There is no silicon channel, gate metal or fixed charge, and the layer was put at the interface by hand. The potentials have no explicit long-range electrostatics. PET-MAD's energies favour large dipoles more than r²SCAN's do, so it probably exaggerates differences between layers. The slab's free faces can set its gap. The melt's height is fixed by an assumed volume for each oxide, which the added thickness mostly repeats.", "note": "This is one small glass. Its step scatters from glass to glass by 0.6 to 1.2 V, depending on the layer, so only the mean of many is a prediction. A state's shares are as the DFT code divides it among the atoms, and another division would give other shares.", "zero_of_the_shifts": "The blank only adds HfO₂ to HfO₂, which should shift nothing, yet its vacuum step lies 0.26 ± 0.05 V from that of the stack with no layer, for an unknown cause. So the zero of these shifts is unsure by about that much, and those from the blank were mostly more negative than the measured ones.", "threshold_shift_of_all_cells_V": {"mean": -0.477, "standard_error": 0.052, "cells": 123, "mean_from_the_stack_with_no_layer": -0.204}, "r2SCAN": {"vacuum_step_hafnia_less_silica_eV": -1.221, "slab_gap_eV": 1.408, "highest_filled_state_shares": {"O": 0.95, "Si": 0.0, "Hf": 0.05, "Nb": 0.0, "Ce": 0.0}, "lowest_empty_state_shares": {"O": 0.03, "Si": 0.0, "Hf": 0.0, "Nb": 0.0, "Ce": 0.96}, "threshold_shift_V": -0.303, "largest_force_left_eV_per_angstrom": 0.092, "dopants": {"Ce": {"effective_coordination_number": 5.5, "oxygen_bond_angstrom": 2.253, "share_of_its_oxygens_on_Si": 0.33, "share_of_its_oxygens_on_Hf": 0.5}, "Nb": {"effective_coordination_number": 4.97, "oxygen_bond_angstrom": 1.943, "share_of_its_oxygens_on_Si": 0.32, "share_of_its_oxygens_on_Hf": 0.47}}, "Si_O_Si_bridges": 41, "oxygens_on_one_Si": 14, "O_O_bonds": 0}, "structure_from_the_learned_potentials": {"cell_angstrom": [10.5, 10.5, 30.0], "elements": "O Si Si O O O Si O O O O Si O Si Si O Si Si O O O Si Si O O O O O O O O O Si O O O Si Si O O O Si O O O O Si O Si O Si O O O O Si O O Si Si O O Si Si O O Si O Si O O O Hf O O Hf O O Hf O O O Hf Hf Hf O O Hf O O Hf O O Hf O O O Hf O O O O O O Hf Hf O O O O O O O O O O O Hf Hf O O O O O O Hf Hf O O Hf O O Hf Hf Hf O O O O Hf O Hf Hf Hf Nb Ce Nb O Ce Nb O O O O Ce O O O Ce O O O O Nb O O O O O O", "tags": "11011110011110101111101110110111100101000000001100000110011111001001000012212211222112212211122211111112211121121222122111212212221122222111122111111111111111111111111111", "positions_angstrom": [[1.255, 2.258, 9.758], [1.683, 7.935, 9.685], [0.545, 3.571, 9.091], [6.126, 0.78, 13.54], [0.036, 4.569, 10.306], [8.495, 1.726, 14.533], [2.538, 3.94, 14.3], [4.433, 6.752, 5.504], [5.133, 9.379, 6.0], [7.243, 9.849, 9.589], [4.86, 5.507, 9.732], [9.947, 6.039, 10.816], [9.776, 9.775, 16.059], [8.955, 9.348, 7.14], [3.541, 9.824, 11.441], [5.259, 4.156, 5.56], [9.929, 9.719, 11.999], [0.481, 9.551, 14.959], [0.563, 10.217, 10.88], [5.862, 1.536, 10.48], [9.345, 5.742, 12.311], [8.358, 6.497, 8.394], [5.821, 0.098, 9.694], [7.628, 2.56, 12.237], [0.43, 1.941, 12.198], [4.256, 7.725, 7.941], [8.665, 6.456, 9.946], [9.202, 8.279, 12.111], [6.817, 6.023, 8.318], [4.072, 6.894, 14.143], [4.773, 5.157, 16.107], [4.148, 9.611, 12.932], [7.159, 2.493, 10.669], [9.848, 2.943, 8.116], [9.446, 10.3, 8.354], [5.603, 0.818, 18.934], [4.066, 5.213, 5.938], [1.279, 1.221, 11.04], [5.896, 3.523, 7.97], [5.955, 1.586, 6.044], [10.474, 4.151, 5.827], [6.244, 3.152, 6.424], [1.408, 8.662, 8.177], [2.59, 8.597, 5.936], [10.284, 9.016, 6.215], [8.441, 7.936, 7.714], [7.091, 2.053, 13.745], [8.772, 0.128, 11.339], [6.064, 0.06, 6.658], [7.864, 3.404, 6.238], [1.165, 8.214, 6.644], [2.559, 4.74, 5.49], [1.379, 4.453, 7.993], [8.255, 1.836, 9.668], [2.816, 0.785, 11.354], [1.242, 4.994, 6.442], [0.971, 6.608, 6.473], [2.475, 6.552, 9.426], [5.595, 9.734, 13.711], [8.588, 0.243, 9.702], [4.801, 9.677, 10.461], [6.95, 4.029, 10.238], [9.262, 3.897, 6.902], [3.867, 6.323, 8.731], [2.563, 8.696, 10.815], [5.434, 0.229, 8.158], [4.122, 8.143, 6.343], [0.427, 7.294, 10.487], [6.134, 4.733, 9.031], [9.126, 5.378, 7.544], [7.634, 10.082, 6.501], [3.843, 5.244, 7.537], [5.491, 10.019, 17.127], [5.602, 7.799, 22.693], [5.601, 0.022, 22.5], [8.988, 1.149, 16.487], [9.102, 7.798, 22.692], [7.354, 5.312, 24.455], [5.967, 10.058, 20.416], [6.7, 8.701, 13.069], [9.104, 0.022, 22.5], [0.351, 2.871, 24.505], [9.102, 4.019, 24.081], [9.017, 7.643, 20.232], [7.144, 2.133, 18.825], [3.851, 5.313, 24.455], [9.1, 2.548, 22.692], [9.672, 7.498, 16.596], [3.851, 8.121, 24.507], [7.351, 2.871, 24.51], [9.33, 0.301, 20.416], [0.869, 8.002, 15.211], [7.847, 9.239, 20.582], [9.103, 9.268, 24.083], [0.352, 8.12, 24.506], [0.353, 0.063, 24.457], [6.346, 6.102, 12.41], [1.966, 5.927, 20.181], [0.575, 1.345, 20.81], [3.93, 6.395, 20.834], [7.381, 1.202, 20.808], [0.726, 6.394, 17.209], [0.208, 6.586, 20.842], [0.351, 5.313, 24.455], [2.102, 4.018, 24.081], [2.418, 2.481, 19.747], [7.34, 6.53, 20.821], [5.817, 3.304, 17.66], [7.352, 0.061, 24.457], [2.194, 7.964, 19.56], [3.827, 8.4, 17.219], [9.104, 5.272, 22.497], [3.507, 1.279, 20.895], [2.103, 0.021, 22.5], [5.602, 5.273, 22.499], [5.602, 2.548, 22.694], [8.765, 5.74, 17.039], [5.602, 4.019, 24.082], [7.351, 6.684, 22.981], [7.124, 3.703, 20.003], [8.47, 3.049, 17.331], [9.039, 8.044, 18.349], [2.102, 2.547, 22.692], [5.507, 5.893, 18.652], [3.852, 2.872, 24.508], [3.852, 1.432, 22.983], [5.864, 5.07, 20.441], [7.352, 8.12, 24.509], [2.101, 5.272, 22.498], [2.102, 9.268, 24.082], [2.114, 0.69, 18.694], [3.047, 5.937, 18.247], [0.351, 6.683, 22.98], [5.603, 9.269, 24.083], [0.35, 1.432, 22.982], [2.102, 7.799, 22.69], [3.852, 0.062, 24.458], [1.745, 10.399, 15.486], [6.91, 6.102, 14.767], [2.109, 9.925, 20.356], [4.055, 0.809, 16.683], [7.351, 1.433, 22.983], [3.851, 6.684, 22.981], [4.228, 7.637, 19.08], [5.263, 5.565, 13.827], [2.76, 6.98, 16.034], [7.917, 7.252, 13.168], [0.064, 9.242, 20.405], [9.929, 3.553, 13.149], [2.342, 1.374, 16.519], [8.788, 7.611, 14.719], [2.543, 2.453, 14.976], [4.09, 9.224, 20.475], [4.076, 3.867, 19.794], [0.189, 4.277, 17.105], [2.134, 4.899, 15.578], [8.895, 0.943, 18.611], [1.393, 4.221, 13.216], [7.237, 4.528, 16.244], [7.078, 0.692, 16.794], [5.507, 9.355, 15.254], [2.794, 3.072, 17.686], [6.478, 3.405, 14.404], [4.26, 4.399, 17.778], [0.054, 9.989, 13.471], [3.957, 4.182, 13.556], [0.393, 2.016, 16.748], [9.705, 4.192, 15.125], [5.913, 8.777, 18.728], [1.201, 4.168, 19.532]]}, "structure_after_r2SCAN": {"cell_angstrom": [10.5, 10.5, 30.0], "elements": "O Si Si O O O Si O O O O Si O Si Si O Si Si O O O Si Si O O O O O O O O O Si O O O Si Si O O O Si O O O O Si O Si O Si O O O O Si O O Si Si O O Si Si O O Si O Si O O O Hf O O Hf O O Hf O O O Hf Hf Hf O O Hf O O Hf O O Hf O O O Hf O O O O O O Hf Hf O O O O O O O O O O O Hf Hf O O O O O O Hf Hf O O Hf O O Hf Hf Hf O O O O Hf O Hf Hf Hf Nb Ce Nb O Ce Nb O O O O Ce O O O Ce O O O O Nb O O O O O O", "tags": "11011110011110101111101110110111100101000000001100000110011111001001000012212211222112212211122211111112211121121222122111212212221122222111122111111111111111111111111111", "positions_angstrom": [[1.329, 2.283, 9.692], [1.712, 7.957, 9.681], [0.545, 3.571, 9.091], [6.257, 0.894, 13.504], [0.032, 4.552, 10.32], [8.688, 1.862, 14.386], [2.694, 4.029, 14.118], [4.433, 6.752, 5.504], [5.133, 9.379, 6.0], [7.264, 9.838, 9.624], [4.86, 5.504, 9.73], [9.979, 6.059, 10.785], [10.026, 9.914, 15.892], [8.955, 9.348, 7.14], [3.592, 9.823, 11.417], [5.259, 4.156, 5.56], [10.048, 9.793, 11.893], [0.727, 9.663, 14.803], [0.636, 10.254, 10.722], [5.869, 1.507, 10.501], [9.431, 5.811, 12.3], [8.358, 6.497, 8.394], [5.836, 0.078, 9.688], [7.737, 2.597, 12.136], [0.526, 1.949, 12.115], [4.256, 7.725, 7.941], [8.673, 6.446, 9.945], [9.318, 8.365, 12.024], [6.817, 6.023, 8.318], [4.202, 7.004, 13.985], [4.916, 5.277, 15.911], [4.266, 9.713, 12.894], [7.155, 2.491, 10.615], [9.848, 2.943, 8.116], [9.446, 10.3, 8.354], [5.889, 0.965, 18.749], [4.066, 5.213, 5.938], [1.366, 1.234, 10.949], [5.896, 3.523, 7.97], [5.955, 1.586, 6.044], [10.474, 4.151, 5.827], [6.244, 3.152, 6.424], [1.408, 8.662, 8.177], [2.59, 8.597, 5.936], [10.284, 9.016, 6.215], [8.441, 7.936, 7.714], [7.241, 2.154, 13.66], [8.875, 0.223, 11.292], [6.064, 0.06, 6.658], [7.864, 3.404, 6.238], [1.165, 8.214, 6.644], [2.559, 4.74, 5.49], [1.379, 4.453, 7.993], [8.199, 1.835, 9.567], [2.89, 0.792, 11.285], [1.242, 4.994, 6.442], [0.971, 6.608, 6.473], [2.491, 6.563, 9.441], [5.748, 9.834, 13.604], [8.589, 0.263, 9.675], [4.811, 9.62, 10.403], [6.948, 4.034, 10.23], [9.262, 3.897, 6.902], [3.867, 6.323, 8.731], [2.572, 8.689, 10.861], [5.434, 0.229, 8.158], [4.122, 8.143, 6.343], [0.442, 7.299, 10.432], [6.134, 4.733, 9.031], [9.126, 5.378, 7.544], [7.634, 10.082, 6.501], [3.843, 5.244, 7.537], [5.758, 10.165, 16.956], [5.925, 8.0, 22.475], [5.924, 0.223, 22.281], [9.25, 1.278, 16.32], [9.425, 8.0, 22.473], [7.677, 5.514, 24.236], [6.276, 10.212, 20.224], [6.832, 8.829, 12.902], [9.427, 0.223, 22.282], [0.674, 3.073, 24.286], [9.425, 4.221, 23.863], [9.345, 7.827, 20.052], [7.408, 2.292, 18.641], [4.174, 5.514, 24.236], [9.423, 2.749, 22.473], [9.916, 7.639, 16.433], [4.174, 8.322, 24.288], [7.674, 3.072, 24.291], [9.634, 0.485, 20.211], [1.092, 8.108, 15.041], [8.167, 9.425, 20.383], [9.426, 9.47, 23.865], [0.675, 8.322, 24.288], [0.676, 0.264, 24.238], [6.508, 6.189, 12.334], [2.278, 6.08, 19.988], [0.884, 1.567, 20.576], [4.264, 6.575, 20.617], [7.691, 1.39, 20.594], [0.99, 6.542, 17.054], [0.529, 6.764, 20.63], [0.674, 5.514, 24.236], [2.426, 4.22, 23.862], [2.626, 2.614, 19.568], [7.651, 6.718, 20.597], [6.055, 3.444, 17.47], [7.675, 0.263, 24.238], [2.495, 8.117, 19.37], [4.072, 8.553, 17.044], [9.427, 5.474, 22.278], [3.802, 1.47, 20.66], [2.426, 0.223, 22.281], [5.926, 5.474, 22.28], [5.926, 2.749, 22.476], [9.051, 5.866, 16.918], [5.926, 4.22, 23.863], [7.674, 6.885, 22.762], [7.397, 3.894, 19.771], [8.709, 3.186, 17.152], [9.341, 8.243, 18.172], [2.426, 2.748, 22.473], [5.79, 6.04, 18.412], [4.175, 3.073, 24.289], [4.175, 1.634, 22.764], [6.182, 5.292, 20.227], [7.676, 8.322, 24.29], [2.424, 5.474, 22.28], [2.425, 9.47, 23.864], [2.376, 0.818, 18.476], [3.31, 6.094, 18.047], [0.674, 6.884, 22.762], [5.926, 9.47, 23.865], [0.674, 1.634, 22.763], [2.424, 8.0, 22.472], [4.175, 0.264, 24.239], [1.998, 10.496, 15.332], [7.045, 6.255, 14.677], [2.418, 10.06, 20.163], [4.323, 0.959, 16.485], [7.674, 1.634, 22.764], [4.174, 6.885, 22.762], [4.526, 7.799, 18.878], [5.399, 5.659, 13.739], [2.986, 7.104, 15.888], [8.031, 7.366, 13.085], [0.377, 9.433, 20.229], [10.049, 3.606, 13.022], [2.594, 1.475, 16.373], [8.923, 7.761, 14.633], [2.736, 2.561, 14.818], [4.392, 9.391, 20.276], [4.296, 4.073, 19.607], [0.459, 4.422, 16.943], [2.28, 5.02, 15.37], [9.167, 1.096, 18.408], [1.532, 4.235, 13.032], [7.499, 4.678, 16.105], [7.347, 0.804, 16.603], [5.739, 9.404, 15.134], [3.026, 3.204, 17.503], [6.674, 3.536, 14.301], [4.496, 4.521, 17.63], [0.274, 10.058, 13.318], [4.112, 4.288, 13.382], [0.64, 2.164, 16.587], [9.9, 4.313, 14.998], [6.216, 8.921, 18.543], [1.458, 4.349, 19.311]]}, "run_times": ["melt and quench of 2 cells with the learned potential PET-MAD, 64 runs (170 atoms): 2,594 to 6,460 s each on 4 vCPUs (AMD EPYC, Intel Xeon).", "r²SCAN relaxation, 128 runs (170 atoms): 470 to 13,228 s each on 16 vCPUs (AMD EPYC, Intel Xeon).", "HSE06 single point, 4 runs (170 atoms): 803 to 1,091 s each on 16 vCPUs (AMD EPYC)."]}